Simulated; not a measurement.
{"formula": "K3UI2Br6", "space_group": "C2/m", "property": "effective masses", "method": {"name": "r²SCAN+U without spin–orbit coupling or phonons, as the bare bands' conductivity masses, averaged over each edge's carriers at 300 K", "program": "The DFT code and BoltzTraP2 26.3.1"}, "notes": ["A carrier's mass is the harmonic mean over directions.", "The distance to the next band is the least at one k-point, among the states within 0.1 eV of the edge.", "A density-of-states mass is that of one band with both spins which would hold as many carriers.", "The moments are held in their order, which a real crystal may have lost at 300 K. Another order, even of nearly the same energy, can halve or double a heavy mass.", "Values are capped at 50 mₑ. A heavier mass is only rough, and the interpolation's noise can make it far too light.", "These masses can depend strongly on the U, and with the same U two codes differed by a quarter in one of our tests. Real carriers in such a crystal may hop as small polarons, which are left out.", "In reality an actinide's 5f bands are much changed by spin–orbit coupling and by correlation, which are left out, so the figures for any edge that is made of them are only a rough guide.", "Coordinates of k are in the reciprocal axes of the conventional cell.", "The remaining notes are on the crystal's structure and ground state.", "The ground state's moments on uranium are the spins alone, without the orbital moments that spin–orbit coupling brings. The real moments on uranium, and their order, may be quite different, or they may vanish.", "The ground state's two gaps alone don't show whether spin–orbit coupling has inverted the bands.", "In our tests on UO₂, CeO₂ and CeF₃, the gap in r²SCAN+U was about 1 to 3 eV too narrow (against the measured gaps in Chen and Kaltsoyannis, J. Phys. Chem. C 126, 11426, 2022; Lukens et al., Chemical Science, 2023; and Itoh et al., Journal of Luminescence, 2009).", "With spin–orbit coupling a gap in r²SCAN+U is usually too narrow, unless the bands are inverted, so it needn't be nearer the real one than the gap without.", "r²SCAN+U can choose the wrong magnetic order, or give one to a crystal that really has none."], "caution": "Some of these results are doubtful; see the notes after them.", "structure": {"cell": {"a": 17.056, "b": 9.389, "c": 6.277, "beta": 90.21}, "sites": [["K", "2a", 0, 0, 0], ["K", "4f", 0.25, 0.25, 0.5], ["U", "2d", 0, 0.5, 0.5], ["I", "4i", 0.192, 0, 0.1337], ["Br", "4i", 0.3712, 0, 0.7477], ["Br", "8j", 0.0685, 0.2943, 0.7402]], "relaxed_in": "r²SCAN+U (U = 1 eV on uranium)", "starting_structure": "a calculated one from the Alexandria database"}, "values": {"electron_mass_mₑ": 31, "electron_masses_by_direction_mₑ": {"at 19° from [10−1]": 15, "at 30° from [101]": "over 50", "along b": "over 50"}, "electron_density_of_states_mass_mₑ": 7.8, "effective_density_of_conduction_states_at_300_K_per_cm3": 5.4e+20, "conduction_bottom_at": "zone-boundary point k = (0, 0, 0.5)", "distance_to_the_next_conduction_band_of_its_spin_eV": 0.04, "distance_to_the_conduction_bottom_of_the_other_spin_eV": 0.74, "hole_mass_mₑ": 11, "hole_masses_by_direction_mₑ": {"along b": 7.5, "at 24° from [10−1]": 12, "at 26° from [101]": 18}, "hole_density_of_states_mass_mₑ": 9.1, "effective_density_of_valence_states_at_300_K_per_cm3": 6.9e+20, "valence_top_at": "Γ", "distance_to_the_next_valence_band_of_its_spin_eV": 0.0, "distance_to_the_valence_top_of_the_other_spin_eV": 0.01}, "ground_state": {"method": "r²SCAN+U", "program": "dft", "energy_above_hull_meV_per_atom": 96, "magnetic_order": "ferromagnetic", "kind_of_order_is_decided_in_this_method": false}, "notes_on_the_results": {"notes": ["Electrons, whose edge lies at the zone-boundary point k = (0, 0, 0.5): 15.2 mₑ at 19° from [10−1], 60 at 30° from [101] and 68 along b, with a harmonic mean of 30.9. Their density-of-states mass, that of one band with both spins which would hold as many carriers as all their valleys do, is 7.78 mₑ. At the edge's own wavevector, the next band of its spin lies 0.07 eV higher. Among the states within 0.1 eV of the edge, that vertical distance falls to about 0.04 eV. The other spin's edge lies about 0.74 eV higher.", "The gap of these bands, 0.78 eV, is well under HSE06's, 1.53, so their edges may be other states than the real ones, or have other shapes.", "The remaining notes are on the crystal's structure and ground state.", "The crystal's relaxation began in space group P-1 with 12 atoms in the primitive cell, and ended within 0.03 Å of the higher symmetry of space group C2/m.", "The magnetic order is undecided, since the lowest states are too close to rank with confidence."], "on_the_method": {"known_error": "We have no test on magnets or on bands as narrow as its electrons' and holes', whose masses depend strongly on the functional and the U, and whose real carriers often hop as small polarons."}}, "run_times": {"this_property": ["r²SCAN+U single point with band energies, 4 runs (12 atoms, 96 k-points, spin-polarised): from 85 s (bands at 71 k-points) to 3.1 min (bands at 302 k-points) on 16 vCPUs (Intel Xeon), summing to 10 min.", "BoltzTraP2, band interpolation and Boltzmann transport (12 atoms, 15 bands, 337 irreducible k-points): 5 s on 4 vCPUs (Intel Xeon).", "Together these used 2.8 vCPU-hours."]}}